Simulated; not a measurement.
{"formula": "Cu2GeTe3", "space_group": "Imm2", "property": "dilute substitutional solute", "of": {"solute": "B", "on_the_site_of": "Ge"}, "method": {"name": "r²SCAN+rVV10 supercell, relaxed in a fixed cell and corrected for its strain", "program": "dft", "known_error": "In pure non-magnetic metals, plain r²SCAN missed 22 measured heats of solution by 0.13 eV on average and up to 0.5, 32 changes of volume by 0.6 Å³ and up to 3.8, with transition metals' the worst, and 18 bindings with a vacancy by 0.07 eV and up to 0.2, and all three heats at saturation were 0.3 to 0.7 eV too high; no compound was checked."}, "notes": ["One atom of B took the place of one of Ge in a supercell of 48 atoms that repeats every 10.4 Å, and the atoms were relaxed in the fixed cell.", "The values leave out spin–orbit coupling.", "The remaining notes are on the crystal's structure and ground state.", "r²SCAN+rVV10 puts Cu's and Ag's filled d levels too high, so such a compound's gap is typically 0.6 to 1.1 eV too narrow, and can close."], "values": {"replaces": "Ge", "heat_of_solution_from_its_element_eV": 0.79, "chemical_potential_of_the_replaced_atom_for_that_heat_from_its_element_eV": -0.14, "heat_of_solution_at_saturation_eV": 0.79, "change_of_volume_Å3_per_solute_atom": -25.5}, "structure": {"cell": {"a": 4.272, "b": 12.591, "c": 5.883}, "sites": [["Cu", "4d", 0, 0.3326, 0], ["Ge", "2a", 0, 0, 0.0245], ["Te", "2b", 0, 0.5, 0.2434], ["Te", "4d", 0, 0.1729, 0.2673]], "relaxed_in": "r²SCAN+rVV10", "starting_structure": "a calculated one from the Materials Project"}, "ground_state": {"method": "r²SCAN+rVV10", "program": "dft", "energy_above_hull_meV_per_atom": 15, "magnetic_order": "none"}, "notes_on_the_results": {"notes": ["Its heat of solution on Ge is 0.79 eV, counted from α-rhombohedral B (space group R-3m). That is for the growth of the host that favours the solute most, with a chemical potential, counted from the element at 0 K, of −0.14 eV for Ge, in equilibrium with elemental Te and solid GeTe from Alexandria. None of the compounds of B that were calculated would form first in that growth, so the heat at saturation is the same. The higher the heat at saturation, the less dissolves there. The other elements' sites weren't calculated, and may be cheaper.", "Relaxing moves the nearest atoms: 4 Te by 0.31 Å inwards. The B stays on the site, and as nearest neighbours has 4 Te at 2.30 to 2.38 Å. By the cell's stress and the host's bulk modulus, each atom of B would shrink the crystal by 25.5 Å³, or 97% of a mean atom's volume. For the fixed cell's strain, 0.06 eV has been taken off its energy there. For a large misfit, larger cells changed the heats by up to 0.2 eV in our three tests, and may change them by more. This state has no moments, and no run started with one on the solute.", "No site between the atoms was calculated, and B usually prefers one in a metal. The cell was relaxed again after the B had been pushed 0.3 Å off its place, so that no symmetry could hold it. That gained no more than 0.02 eV. A lower form may still have been missed. Zero-point motion and the entropy of vibrations are left out."]}, "run_times": {"this_property": ["Choice of a supercell: 3 s on 16 vCPUs (AMD EPYC).", "r²SCAN+rVV10 single point (6 atoms, 1,024 k-points): 24 s on 4 vCPUs (Intel Xeon 6975P-C).", "r²SCAN+rVV10 single point, 4 runs: from 11 s (6 atoms, 1,024 k-points) to 2.0 min (48 atoms, 128 k-points) on 16 vCPUs (AMD EPYC), summing to 3.5 min.", "r²SCAN+rVV10 relaxation in a fixed cell, 3 runs (48 atoms, 16 k-points): from 43 s (6 steps) to 69 s (5 steps) on 16 vCPUs (AMD EPYC), summing to 2.6 min.", "Together these used 99 vCPU-minutes.", "Its runs, timed or not, include those on the perfect crystal, but not any shared ones behind its elements' energies and its competing phases."]}}